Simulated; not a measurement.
{"formula": "ZrV2B2", "space_group": "I4/mmm", "property": "Bader charges", "method": {"name": "r²SCAN, with Bader's analysis of the density", "program": "our DFT code", "known_error": "In our tests on over 100 crystals, our DFT code's and VASP's mean charges of an element differed by 0.01 e in the median, and by about 0.3 e at most, in perchlorates, where our DFT code's match a calculation with all the electrons."}, "notes": ["A Bader charge is not an oxidation state: in a salt it's usually smaller, and in an alloy it also counts how the atoms share the space.", "Our own script averages the atoms' charges, and gives any maximum of the density on a bond between two like atoms of a non-metal or metalloid to those atoms.", "Electrons between the atoms, as in an electride, count as an atom's unless the density has a maximum there."], "values": {"mean_charges_e": {"Zr": 1.67, "V": 0.57, "B": -1.41}, "mean_basin_volumes_Å3": {"Zr": 12.4, "V": 10.9, "B": 12.0}}, "structure": {"cell": {"a": 3.417, "c": 9.969}, "sites": [["Zr", "2a", 0, 0, 0], ["V", "4d", 0, 0.5, 0.25], ["B", "4e", 0, 0, 0.4111]], "relaxed_in": "r²SCAN", "starting_structure": "a calculated one from the Open Quantum Materials Database"}, "ground_state": {"method": "r²SCAN", "program": "our DFT code", "energy_above_hull_meV_per_atom": 61, "magnetic_order": "none"}, "run_times": {"this_property": ["Our DFT code, r²SCAN single point with Bader charges (5 atoms, 1,600 k-points): 12 s on 4 vCPUs (AMD EPYC)."]}}